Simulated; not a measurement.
{"material": "amorphous SiO₂/largely crystalline HfO₂ with an oxide layer of 75% Al and 25% La", "family": "dipole layers between amorphous silica and largely crystalline hafnia", "design": {"dopant": "Al", "codopant": "La", "share": 25}, "added_cations_1e14_per_cm2": {"Al": 5.44, "La": 1.81}, "method": "Learned potentials made this structure. NEP89 quenched the two films, and PET-MAD relaxed them, and then, with every mass set to 25 u, melted the middle of the stack at 5000 K, held it at 3200 K for 4.5 ps, cooled it to 1400 K in 9 ps and then to 100 K, and relaxed it. r²SCAN at 500 eV (PAW, Γ point, dipole correction) then relaxed it for up to 12 steps, towards 0.12 eV/Å. Atoms tagged 0 stayed where the potentials put them, and those tagged 2 moved as one body. The undoped stacks' and crystalline oxides' values were calculated beforehand in the DFT code, with the same PAW files. A threshold shift is the vacuum step of a blank, which is the same stack with a layer of HfO₂, less this stack's.", "check_against_measurements": "This method missed its check: for six elements, differences between mean shifts were 0.32 V off, where 0.25 was allowed and predicting no change gives 0.44. That supports a large change's direction, and not its size. The other quantities are unchecked. Measured with Al alone, in other stacks: +40 mV for each 10¹⁴/cm² (Suarez-Segovia et al., IEEE Electron Device Letters), and +0.12 V for 0.56 nm of its oxide (Zheng et al., IEEE Transactions on Electron Devices, 2022).", "limits": "There is no silicon channel, gate metal or fixed charge, and the layer was put at the interface by hand. The potentials have no explicit long-range electrostatics. PET-MAD's energies favour large dipoles more than r²SCAN's do, so it probably exaggerates differences between layers. The slab's free faces can set its gap. The melt's height is fixed by an assumed volume for each oxide, which the added thickness mostly repeats.", "note": "This is one small glass. Its step scatters from glass to glass by 0.6 to 1.2 V, depending on the layer, so only the mean of many is a prediction. A state's shares are as the DFT code divides it among the atoms, and another division would give other shares.", "zero_of_the_shifts": "The blank only adds HfO₂ to HfO₂, which should shift nothing, yet its vacuum step lies 0.26 ± 0.05 V from that of the stack with no layer, for an unknown cause. So the zero of these shifts is unsure by about that much, and those from the blank were mostly more negative than the measured ones. This layer's mean shift is negative from the blank and positive from the stack with no layer, so the calculation doesn't show which way it moves a threshold.", "threshold_shift_of_all_cells_V": {"mean": -0.22, "standard_error": 0.081, "cells": 126, "mean_from_the_stack_with_no_layer": 0.052}, "r2SCAN": {"vacuum_step_hafnia_less_silica_eV": -1.058, "slab_gap_eV": 4.452, "highest_filled_state_shares": {"O": 0.95, "Si": 0.0, "Hf": 0.05, "Al": 0.0, "La": 0.0}, "lowest_empty_state_shares": {"O": 0.43, "Si": 0.01, "Hf": 0.54, "Al": 0.01, "La": 0.02}, "threshold_shift_V": 0.082, "largest_force_left_eV_per_angstrom": 0.082, "dopants": {"Al": {"effective_coordination_number": 4.12, "oxygen_bond_angstrom": 1.79, "share_of_its_oxygens_on_Si": 0.11, "share_of_its_oxygens_on_Hf": 0.79}, "La": {"effective_coordination_number": 5.04, "oxygen_bond_angstrom": 2.441, "share_of_its_oxygens_on_Si": 0.2, "share_of_its_oxygens_on_Hf": 0.8}}, "Si_O_Si_bridges": 46, "oxygens_on_one_Si": 4, "O_O_bonds": 0}, "structure_from_the_learned_potentials": {"cell_angstrom": [10.5, 10.5, 29.0], "elements": "O O O O O O Si O Si Si Si O O O O O Si Si Si O O O O O O Si Si Si O O O Si O O O O Si O O O O Si O O O O Si Si O O Si Si O O Si O O O O O Si Si Si Si O O O Si O O O Si O O Hf O O Hf O Hf O O O Hf O Hf O O O O Hf O Hf Hf Hf Hf O O O O O O Hf O O O Hf O Hf O O O O Hf O O Hf Hf O O O Hf O O Hf O Hf O O O Hf Hf O O O Hf Hf O O O O Hf O O Al O Al La O O La O O O Al O Al Al O O O O Al O", "tags": "10111001101101000101001001100010000101111001000010001111001111100101010121112212222122111221211121121122211112112222121221122112211122122111222111111111111111111111", "positions_angstrom": [[7.794, 2.653, 9.852], [5.072, 6.774, 6.57], [5.827, 5.885, 9.917], [8.05, 4.444, 11.846], [1.177, 6.579, 9.917], [7.881, 7.636, 6.232], [1.552, 8.604, 6.575], [5.899, 8.462, 10.819], [4.259, 5.536, 9.845], [4.148, 9.952, 6.407], [8.421, 0.204, 11.768], [2.158, 5.886, 12.496], [2.979, 3.093, 6.477], [3.689, 2.08, 12.52], [3.766, 5.393, 8.299], [9.77, 1.144, 8.664], [4.413, 2.364, 6.708], [5.893, 9.084, 12.314], [8.202, 1.289, 9.068], [4.0, 4.122, 10.633], [1.189, 4.68, 8.058], [5.832, 3.13, 6.4], [1.951, 0.216, 12.234], [2.469, 7.542, 7.439], [9.342, 5.638, 5.511], [2.054, 6.891, 11.221], [3.506, 0.56, 11.952], [9.357, 4.074, 5.958], [6.7, 7.83, 8.424], [0.802, 9.751, 7.438], [3.562, 6.799, 10.61], [0.252, 5.694, 8.92], [4.373, 0.968, 5.86], [9.897, 6.681, 7.919], [2.63, 5.498, 5.976], [8.044, 6.932, 10.624], [3.447, 0.871, 8.861], [8.443, 1.793, 12.196], [0.719, 9.858, 10.001], [6.027, 2.867, 11.83], [9.554, 6.345, 12.669], [7.42, 2.819, 6.68], [1.883, 1.278, 8.678], [4.286, 4.426, 13.221], [0.444, 3.66, 5.87], [4.423, 2.023, 8.296], [1.805, 4.212, 6.602], [0.62, 0.262, 8.678], [7.213, 10.003, 12.533], [3.784, 10.035, 8.0], [9.432, 7.019, 6.379], [6.34, 7.835, 6.846], [4.565, 10.018, 12.596], [9.768, 5.06, 10.062], [6.631, 7.302, 9.95], [7.474, 3.374, 15.626], [8.34, 2.939, 5.272], [7.462, 1.465, 7.613], [5.98, 7.938, 13.401], [3.819, 0.586, 10.382], [3.136, 5.478, 13.711], [8.924, 5.732, 11.322], [4.52, 3.391, 11.991], [3.541, 6.37, 7.024], [8.438, 3.956, 7.356], [8.014, 0.098, 10.164], [2.795, 9.296, 5.702], [7.591, 2.974, 11.426], [5.598, 9.187, 6.282], [1.495, 8.257, 11.874], [0.24, 7.899, 5.835], [0.85, 9.71, 11.593], [7.77, 3.042, 21.71], [3.362, 2.512, 17.871], [2.639, 6.64, 19.57], [4.812, 0.95, 16.025], [7.77, 10.043, 21.71], [3.932, 1.288, 22.207], [0.61, 3.407, 19.23], [1.266, 6.537, 23.302], [7.814, 1.29, 23.667], [10.298, 6.539, 21.908], [10.297, 3.039, 21.91], [7.658, 2.904, 19.635], [2.561, 4.788, 23.678], [1.267, 3.037, 23.303], [6.562, 8.398, 18.923], [1.626, 5.53, 18.002], [6.466, 1.188, 19.782], [7.814, 4.79, 23.665], [6.521, 3.037, 23.297], [3.986, 6.833, 18.047], [9.184, 4.788, 22.195], [2.495, 2.976, 19.639], [9.978, 2.888, 15.222], [7.749, 10.017, 19.514], [0.12, 1.288, 23.723], [9.192, 10.272, 18.094], [9.851, 10.014, 12.167], [5.374, 1.287, 23.728], [4.177, 9.928, 18.295], [0.96, 2.4, 14.194], [1.267, 10.037, 23.303], [0.12, 4.789, 23.724], [2.52, 6.541, 21.721], [6.331, 2.917, 17.937], [7.935, 6.627, 19.447], [9.297, 6.44, 18.029], [4.972, 1.318, 18.248], [10.296, 10.038, 21.912], [9.9, 4.851, 15.864], [0.672, 2.684, 16.807], [5.045, 10.038, 21.915], [6.52, 6.537, 23.296], [2.561, 1.291, 23.679], [5.373, 8.287, 23.728], [2.87, 6.073, 16.452], [9.184, 1.288, 22.195], [9.008, 1.385, 20.045], [2.519, 3.042, 21.72], [7.771, 6.542, 21.71], [6.286, 4.703, 16.662], [3.728, 8.275, 20.133], [2.562, 8.29, 23.677], [3.933, 8.288, 22.205], [8.854, 8.376, 20.124], [10.232, 4.697, 17.9], [5.374, 4.788, 23.728], [7.813, 8.289, 23.664], [7.475, 9.381, 15.381], [2.491, 9.995, 19.496], [0.009, 1.402, 18.39], [0.119, 8.287, 23.725], [5.045, 3.038, 21.915], [6.852, 0.446, 17.369], [6.521, 10.037, 23.297], [9.184, 8.288, 22.194], [5.187, 8.502, 16.308], [3.794, 1.313, 20.063], [6.62, 5.534, 18.439], [5.045, 6.537, 21.913], [3.932, 4.787, 22.206], [2.519, 10.044, 21.721], [3.418, 4.771, 20.072], [0.925, 8.744, 17.212], [1.944, 7.739, 16.233], [8.809, 9.984, 16.328], [2.901, 2.493, 15.502], [8.774, 4.73, 20.002], [10.012, 8.728, 16.118], [9.061, 6.912, 14.854], [2.21, 4.845, 14.889], [4.394, 4.558, 16.329], [1.418, 8.242, 18.952], [4.957, 8.321, 18.136], [8.979, 1.206, 15.871], [5.517, 7.38, 14.945], [7.603, 2.062, 16.782], [8.848, 2.865, 17.946], [1.304, 1.123, 19.868], [6.786, 6.28, 15.48], [1.364, 10.434, 17.658], [5.976, 10.087, 16.005], [3.914, 6.65, 14.564]]}, "structure_after_r2SCAN": {"cell_angstrom": [10.5, 10.5, 29.0], "elements": "O O O O O O Si O Si Si Si O O O O O Si Si Si O O O O O O Si Si Si O O O Si O O O O Si O O O O Si O O O O Si Si O O Si Si O O Si O O O O O Si Si Si Si O O O Si O O O Si O O Hf O O Hf O Hf O O O Hf O Hf O O O O Hf O Hf Hf Hf Hf O O O O O O Hf O O O Hf O Hf O O O O Hf O O Hf Hf O O O Hf O O Hf O Hf O O O Hf Hf O O O Hf Hf O O O O Hf O O Al O Al La O O La O O O Al O Al Al O O O O Al O", "tags": "10111001101101000101001001100010000101111001000010001111001111100101010121112212222122111221211121121122211112112222121221122112211122122111222111111111111111111111", "positions_angstrom": [[7.799, 2.636, 9.867], [5.072, 6.774, 6.57], [5.804, 5.838, 9.91], [8.041, 4.373, 11.845], [1.159, 6.661, 9.825], [7.881, 7.636, 6.232], [1.552, 8.604, 6.575], [5.866, 8.419, 10.763], [4.235, 5.492, 9.848], [4.148, 9.952, 6.407], [8.36, 0.113, 11.765], [1.958, 5.71, 12.306], [2.979, 3.093, 6.477], [3.629, 2.028, 12.492], [3.766, 5.393, 8.299], [9.77, 1.144, 8.664], [4.413, 2.364, 6.708], [5.83, 8.961, 12.287], [8.202, 1.289, 9.068], [3.961, 4.038, 10.549], [1.189, 4.68, 8.058], [5.832, 3.13, 6.4], [1.952, 0.14, 12.244], [2.469, 7.542, 7.439], [9.342, 5.638, 5.511], [1.997, 6.856, 11.167], [3.493, 0.5, 11.935], [9.357, 4.074, 5.958], [6.7, 7.83, 8.424], [0.802, 9.751, 7.438], [3.533, 6.74, 10.629], [0.252, 5.694, 8.92], [4.373, 0.968, 5.86], [9.897, 6.681, 7.919], [2.63, 5.498, 5.976], [8.027, 6.856, 10.577], [3.447, 0.871, 8.861], [8.312, 1.7, 12.247], [0.725, 9.858, 10.0], [5.966, 2.828, 11.792], [9.484, 6.3, 12.653], [7.42, 2.819, 6.68], [1.883, 1.278, 8.678], [4.182, 4.407, 13.099], [0.444, 3.66, 5.87], [4.423, 2.023, 8.296], [1.805, 4.212, 6.602], [0.62, 0.262, 8.678], [7.207, 9.802, 12.514], [3.784, 10.035, 8.0], [9.432, 7.019, 6.379], [6.34, 7.835, 6.846], [4.568, 9.982, 12.574], [9.809, 5.031, 10.076], [6.612, 7.25, 9.929], [7.006, 3.073, 15.438], [8.34, 2.939, 5.272], [7.462, 1.465, 7.613], [5.703, 7.733, 13.274], [3.819, 0.557, 10.372], [2.885, 5.286, 13.551], [8.904, 5.674, 11.306], [4.454, 3.333, 11.933], [3.541, 6.37, 7.024], [8.438, 3.956, 7.356], [7.986, 0.087, 10.153], [2.795, 9.296, 5.702], [7.535, 2.917, 11.436], [5.598, 9.187, 6.282], [1.46, 8.207, 11.866], [0.24, 7.899, 5.835], [0.825, 9.667, 11.591], [7.301, 2.693, 21.502], [2.898, 2.173, 17.682], [2.184, 6.286, 19.361], [4.383, 0.653, 15.861], [7.3, 9.694, 21.502], [3.462, 0.939, 21.999], [0.147, 3.034, 19.018], [0.797, 6.188, 23.094], [7.344, 0.941, 23.459], [9.829, 6.19, 21.7], [9.828, 2.69, 21.702], [7.203, 2.554, 19.435], [2.092, 4.439, 23.47], [0.797, 2.688, 23.094], [6.111, 8.062, 18.738], [1.17, 5.165, 17.804], [6.006, 0.852, 19.603], [7.344, 4.441, 23.457], [6.052, 2.688, 23.088], [3.518, 6.51, 17.826], [8.714, 4.44, 21.986], [2.031, 2.634, 19.44], [9.538, 2.528, 14.974], [7.296, 9.678, 19.315], [-0.349, 0.939, 23.515], [8.745, 9.937, 17.894], [9.822, 9.986, 12.139], [4.905, 0.938, 23.52], [3.735, 9.604, 18.115], [0.551, 2.087, 13.981], [0.798, 9.688, 23.095], [-0.35, 4.44, 23.516], [2.051, 6.192, 21.513], [5.878, 2.604, 17.754], [7.495, 6.284, 19.221], [8.83, 6.077, 17.76], [4.521, 1.001, 18.065], [9.827, 9.688, 21.703], [9.503, 4.472, 15.654], [0.204, 2.308, 16.591], [4.575, 9.689, 21.707], [6.051, 6.188, 23.088], [2.092, 0.942, 23.471], [4.904, 7.938, 23.52], [2.402, 5.744, 16.26], [8.714, 0.939, 21.987], [8.55, 1.036, 19.843], [2.049, 2.693, 21.511], [7.302, 6.193, 21.501], [5.812, 4.383, 16.473], [3.286, 7.919, 19.914], [2.092, 7.941, 23.468], [3.464, 7.938, 21.997], [8.406, 8.032, 19.908], [9.775, 4.316, 17.683], [4.904, 4.439, 23.519], [7.344, 7.94, 23.456], [7.01, 9.044, 15.247], [2.043, 9.656, 19.295], [-0.435, 1.052, 18.2], [-0.35, 7.938, 23.516], [4.575, 2.689, 21.707], [6.418, 0.141, 17.204], [6.051, 9.688, 23.089], [8.715, 7.939, 21.986], [4.758, 8.218, 16.17], [3.331, 0.978, 19.863], [6.145, 5.222, 18.252], [4.576, 6.188, 21.705], [3.462, 4.438, 21.998], [2.049, 9.695, 21.512], [2.963, 4.424, 19.867], [0.475, 8.412, 17.023], [1.416, 7.367, 16.015], [8.352, 9.679, 16.139], [2.47, 2.177, 15.322], [8.328, 4.389, 19.78], [9.575, 8.457, 15.929], [8.688, 6.589, 14.81], [1.902, 4.548, 14.607], [3.926, 4.204, 16.151], [0.971, 7.888, 18.741], [4.496, 7.989, 17.978], [8.496, 0.879, 15.636], [5.176, 7.146, 14.804], [7.146, 1.752, 16.574], [8.391, 2.504, 17.742], [0.851, 0.772, 19.682], [6.362, 5.971, 15.338], [0.934, 10.085, 17.468], [5.532, 9.789, 15.863], [3.55, 6.463, 14.471]]}, "run_times": ["melt and quench of 2 cells with the learned potential PET-MAD, 64 runs (164 atoms): 3,128 to 5,920 s each on 4 vCPUs (AMD EPYC).", "r²SCAN relaxation, 128 runs (164 atoms): 128 to 1,549 s each on 16 vCPUs (AMD EPYC, Intel Xeon).", "HSE06 single point, 4 runs (164 atoms): 584 to 747 s each on 16 vCPUs (Intel Xeon)."]}